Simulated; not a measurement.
{"formula": "YZnAl", "space_group": "P6_3/mmc", "property": "vacancy", "of": {"defect": "Zn vacancy", "charge": 0}, "method": {"name": "r²SCAN supercell, relaxed in a fixed cell", "program": "dft", "known_error": "In 25 pure metals the vacancy's energy was 0.3 eV from the measured one on average and up to 1.1 eV off; no alloy or metallic compound was checked, and of magnetic compounds only two oxides, whose O vacancies were 0.3 and 0.9 eV too high."}, "notes": ["It is in a supercell of 48 atoms that repeats every 10.6 Å.", "Its cell was run without spin, so no moment was looked for.", "In the compound the chemical potential of Zn is at most its element's, and wherever it is lower, the vacancy costs less by as much.", "The remaining notes are on the crystal's structure and ground state.", "A real form can lie above another if it is made at high pressure or temperature. DFT can also misrank two forms, as r²SCAN puts rutile above anatase, and hcp Co above bcc."], "caution": "Some of these results are doubtful; see the notes after them.", "structure": {"cell": {"a": 4.432, "c": 7.298}, "sites": [["Y", "2a", 0, 0, 0], ["Zn", "2c", "1/3", "2/3", 0.25], ["Al", "2d", "1/3", "2/3", 0.75]], "relaxed_in": "r²SCAN", "starting_structure": "a calculated one from the Materials Project"}, "values": {"formation_energy_with_its_atom_put_in_its_element_eV": 2.07, "the_same_with_no_atom_moved_eV": 2.13, "element_as": "hcp Zn (space group P6_3/mmc)", "change_of_net_moment_muB": null}, "ground_state": {"method": "r²SCAN", "program": "dft", "energy_above_hull_meV_per_atom": 9, "magnetic_order": "none"}, "notes_on_the_results": {"notes": ["Relaxing moves the nearest atoms: 3 Al by 0.01 Å inwards.", "A learned potential (PET-OMat) finds the crystal itself ready to distort, which may be its own error, so DFT started from the undistorted crystal. Other minima weren't looked for, and one may be lower.", "The remaining notes are on the crystal's structure and ground state.", "The crystal lies 9 meV per atom above another structure of this formula, one built by analogy with a form of HoRhAl, in space group Pnma."]}, "run_times": {"this_property": ["The learned potential PET-OMat, relaxations of a supercell with a vacancy (47 atoms, 1 defect position): 24 s on 16 vCPUs (Intel Xeon).", "r²SCAN relaxation in a fixed cell, 2 runs (16 k-points, 4 steps): 22 s (47 atoms) and 67 s (48 atoms) on 16 vCPUs (Intel Xeon).", "r²SCAN single point, 2 runs (6 atoms): 4 s (128 k-points) and 10 s (1,152 k-points) on 4 vCPUs (AMD EPYC).", "r²SCAN single point, 2 runs (47 atoms): 9 s (16 k-points) and 95 s (144 k-points) on 16 vCPUs.", "Together these used 59 vCPU-minutes.", "Its runs, timed or not, include those on the perfect crystal, but not any shared ones behind its element's energy."]}}